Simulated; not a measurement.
{"material": "amorphous Zn₆₀Ga₄₀ oxide", "nominal_atomic_percent": {"Ga": 18.18, "O": 54.55, "Zn": 27.27}, "how_its_cells_were_made": "The learned potential PET-MAD-S 1.6 cooled 6 melts of about 99 atoms (starting temperature 2700 to 3100 K) at 60 to 68 K/ps, with its pressure corrected to DFT's, to 45% of their starting temperature, and then to 300 K in a few ps. VASP, in r²SCAN+rVV10 without spin, then relaxed each glass's atoms and volume at 0 K. Springs kept the hot anions from pairing. So fast a quench leaves more disorder than a real glass has, and the composition may really crystallise or unmix.", "cell": "Number 6 of 6. One cell's values scatter about the glass's.", "atoms_in_the_cell": {"Ga": 18, "O": 54, "Zn": 27}, "structure": {"method": "A learned potential's quench, last relaxed in r²SCAN+rVV10 by our DFT code.", "cubic_cell_side_angstrom": 10.775, "positions_angstrom": {"Ga": [[5.54, 0.91, 9.08], [2.57, 4.89, 5.9], [5.83, 9.01, 7.76], [1.49, 8.43, 3.95], [3.31, 5.66, 10.41], [7.26, 4.43, 2.0], [0.8, 1.54, 0.06], [1.41, 0.97, 7.56], [0.57, 5.86, 8.61], [3.16, 2.28, 5.14], [4.02, 7.13, 4.91], [8.06, 3.49, 6.03], [6.88, 10.11, 2.12], [8.34, 8.01, 0.08], [0.03, 3.56, 6.28], [6.26, 6.29, 9.16], [10.23, 7.67, 6.09], [6.31, 1.0, 6.12]], "O": [[2.79, 5.04, 1.28], [9.52, 4.13, 5.03], [6.5, 4.49, 8.95], [9.8, 9.52, 6.29], [5.93, 9.89, 9.37], [5.28, 0.12, 2.33], [6.54, 9.96, 6.37], [1.51, 3.45, 4.98], [0.68, 10.55, 0.49], [10.21, 1.53, 3.76], [6.57, 4.49, 6.01], [9.65, 8.4, 1.26], [7.79, 9.29, 3.55], [5.75, 7.19, 4.49], [6.24, 1.91, 7.71], [9.6, 1.47, 10.22], [10.38, 4.96, 9.83], [7.77, 6.46, 10.16], [3.74, 0.96, 8.59], [2.08, 6.61, 9.4], [8.78, 9.27, 9.55], [10.55, 7.33, 7.84], [5.55, 4.75, 1.4], [4.67, 6.92, 9.91], [3.12, 8.72, 4.75], [2.83, 1.78, 0.41], [3.66, 2.82, 3.32], [3.71, 3.49, 6.44], [6.97, 2.78, 2.83], [0.59, 2.84, 1.35], [5.95, 1.77, 10.67], [3.14, 5.67, 4.07], [8.3, 0.39, 1.65], [7.94, 5.86, 2.85], [3.96, 9.09, 7.53], [6.7, 8.49, 1.16], [1.21, 10.07, 8.24], [3.46, 9.58, 0.14], [10.76, 5.05, 2.67], [4.75, 1.05, 5.11], [3.55, 6.34, 6.54], [8.34, 3.83, 0.6], [6.37, 7.28, 7.61], [10.63, 1.71, 6.76], [0.4, 9.84, 3.8], [3.93, 4.21, 9.48], [2.23, 0.8, 5.89], [7.77, 1.76, 5.38], [9.09, 3.71, 7.61], [1.09, 4.84, 7.14], [8.59, 7.15, 5.38], [1.16, 2.13, 9.03], [0.55, 7.04, 4.78], [1.97, 7.82, 2.28]], "Zn": [[6.86, 6.36, 5.89], [9.65, 9.52, 2.77], [0.18, 3.22, 3.42], [5.54, 3.68, 10.53], [9.53, 5.87, 3.99], [9.56, 10.36, 0.16], [10.23, 9.25, 8.34], [4.26, 4.77, 2.78], [7.92, 1.92, 0.45], [10.28, 4.43, 0.88], [9.77, 2.19, 8.53], [3.02, 2.6, 9.33], [3.62, 10.2, 5.85], [8.44, 1.79, 3.45], [10.64, 0.34, 5.2], [5.37, 1.82, 3.29], [4.14, 0.54, 0.88], [1.63, 5.98, 2.59], [3.27, 7.36, 8.09], [5.38, 3.77, 7.41], [5.12, 8.64, 0.03], [8.49, 4.66, 9.42], [1.72, 9.15, 1.04], [2.48, 3.09, 1.75], [8.03, 9.15, 5.46], [6.99, 7.47, 3.03], [2.95, 9.99, 9.09]]}}, "density": {"method": "The volume that VASP's r²SCAN+rVV10 gave after the learned potential's quench.", "known_error": "It was 4% from the measured density (root mean square) in 45 oxide glasses and dense films.", "g_per_cm3": 5.16}, "thermal_conductivity": {"method": "Calculated by the harmonic theory of Allen and Feldman, in r²SCAN+rVV10 without spin, by our plane-wave PAW DFT code. That relaxed the cell's atoms again at its volume, to 0.003 eV/Å, and found its force constants by perturbation theory, at 500 eV and Γ. They were interpolated to 4×4×4 wavevectors, with the long-ranged forces of the Born charges. A mode's diffusivity sums its couplings to the others by the heat flux, and we gave that sum's delta function a Gaussian's standard deviation of 0.98 meV, which is four spacings of the lower half of the modes. The modes have Bose–Einstein statistics, and the structure is frozen at every temperature. Anharmonicity, the long free paths of sound waves, any electrons' heat and a film's interfaces are left out.", "known_error": "It usually reads low, and it failed its check on films. For about 55 bulk oxide glasses at room temperature, it gave a median 0.8 of the measured value, and 0.65 to 1.1 for eight in ten. About a quarter of those were measured as diffusivities, which we multiplied by our own heat capacities. For 19 oxide and nitride films the median was 0.8 too, but that range was 0.5 to 1.6, and it predicted the changes between one laboratory's films no better than assuming none. In–Zn and In–Ga–Zn oxides read 0.45 to 0.75, and no oxide of Hf or Zr could be checked. Other temperatures are nearly unchecked, and the cold values can be much lower still, as Si₃N₄'s was at 100 K.", "cautions": ["Some of these results are doubtful; see the notes after them."], "at_300_k_w_per_m_k": 0.737, "along_x_y_and_z_at_300_k_w_per_m_k": [0.739, 0.749, 0.724], "by_temperature_w_per_m_k": {"100 K": 0.459, "150 K": 0.577, "200 K": 0.652, "250 K": 0.703, "300 K": 0.737, "400 K": 0.78, "500 K": 0.803, "600 K": 0.817}, "notes_on_the_results": {"cautions": ["In this cell, the Bragg reflections are near or over our limit for a glass, so there may be some crystalline order."]}}, "dielectric_response": {"method": "Perturbation theory in r²SCAN+rVV10 by our DFT code, on a shifted 2×2×2 mesh, with the ions' part from the harmonic modes at Γ. One soft mode can dominate that part in a cell.", "known_error": "These weren't themselves checked against measurements. In 356 oxide cells both constants were a median 2% above those of a method in VASP, whose static constant erred by about 25% against measured oxides. That one was 1.6 to 1.8 times too high for five of nine films with much La or Zr, and only 0.4 to 0.6 of the four highest measured constants, those of Nb₂O₅, SrTa₂O₆, LaLuO₃ and a bismuth borate.", "electronic_dielectric_constant": 3.72, "static_dielectric_constant": 11.9, "mean_born_charges_e": {"Ga": 2.77, "O": -1.96, "Zn": 2.08}}, "run_times": ["r²SCAN+rVV10 relaxation, perturbation theory with a field and Allen–Feldman sums in our DFT code (99 atoms): 618 s on 16 vCPUs (AMD EPYC)."]}